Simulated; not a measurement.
{"formula": "SrYGa3", "space_group": "Cmcm", "property": "relaxed structure and formation energy", "method": {"name": "r²SCAN", "program": "dft", "known_error": "On alloys and other crystals with few anions or none in our tests, it missed measured formation enthalpies by 0.05 eV per atom and volumes by 1.5% on average. Its competing phases and elements may have used any of our builds. Put on one zero, their energies agreed within 0.13 meV per atom in nine of ten, but about one magnetic run in fifty ended in another state."}, "notes": ["A learned potential took the relaxation's first steps, and DFT finished it. No distortion of lower symmetry was looked for, except any that an order of spins or orbitals brings, so the crystal may be unstable against one.", "The hull is built from a list of measured and predicted phases of these elements, in the same method. Most of those were relaxed by a learned potential and then loosely by DFT, which in a few left the potential's cell as it was.", "In our tests the cohesive energies of 22 transition metals missed by 0.4 eV per atom on average, and a compound carries its elements' errors in proportion.", "The states at the Fermi level are averaged over about 0.1 eV.", "A label such as Ga1 counts that element's sites, in the structure's order.", "Our list of phases has no other structure of this formula, so none was compared."], "values": {"formation_energy_eV_per_atom": -0.623, "energy_above_hull_meV_per_atom": 44, "cohesive_energy_eV_per_atom": 3.51, "band_gap_eV": 0.0, "states_at_fermi_level_per_eV_per_atom": 0.52, "unenhanced_sommerfeld_coefficient_mJ_per_K2_per_mol_of_atoms": 1.22, "density_g_per_cm3": 5.18, "volume_Å3_per_atom": 24.74, "magnetic_order": "none", "dimensions_of_bonding": 3, "is_polar": false, "nearest_neighbours_Å": {"Ga–Ga": 2.46, "Y–Ga": 3.04, "Sr–Ga": 3.35}, "neighbours": {"Sr": "12 Ga at 3.35 to 3.53 Å and 2 Y at 3.93 Å", "Y": "7 Ga (1 at 3.04, 2 at 3.08 and 4 at 3.17 Å), 2 Sr at 3.93 Å and 4 Y at 3.94 Å", "Ga1": "3 Ga (1 at 2.52 and 2 at 2.56 Å), 2 Y at 3.08 Å and 4 Sr at 3.35 Å", "Ga2": "3 Ga (2 at 2.46 and 1 at 2.52 Å) and 6 Sr (4 at 3.36 and 2 at 3.41 Å)", "Ga3": "2 Ga at 2.56 Å (111° apart), 5 Y (1 at 3.04 and 4 at 3.17 Å) and 2 Sr at 3.53 Å"}, "lowest_mixture_of_other_formulas": [{"formula": "SrGa2", "space_group": "P6/mmm", "share_of_atoms": 0.6, "formation_energy_eV_per_atom": -0.602, "structure_is_from": "the Materials Project"}, {"formula": "YGa", "space_group": "Cmcm", "share_of_atoms": 0.4, "formation_energy_eV_per_atom": -0.764, "structure_is_from": "the Materials Project"}], "energy_above_that_mixture_meV_per_atom": 44}, "structure": {"cell": {"a": 4.558, "b": 25.731, "c": 4.219}, "sites": [["Sr", "4c", 0, 0.0741, 0.25], ["Y", "4c", 0, 0.7971, 0.25], ["Ga", "4c", 0, 0.3775, 0.25], ["Ga", "4c", 0, 0.4753, 0.25], ["Ga", "4c", 0, 0.6789, 0.25]], "relaxed_in": "r²SCAN", "before_relaxation": {"source": "a calculated one from the Alexandria database", "space_group": "Cmcm", "cell": {"a": 4.545, "b": 26.152, "c": 4.231}, "sites": [["Sr", "4c", 0, 0.0748, 0.25], ["Y", "4c", 0, 0.7961, 0.25], ["Ga", "4c", 0, 0.3771, 0.25], ["Ga", "4c", 0, 0.4745, 0.25], ["Ga", "4c", 0, 0.6802, 0.25]]}}, "notes_on_the_results": {"notes": ["The formation energy is relative to fcc Sr (ferromagnetic in r²SCAN, unlike the real metal; the moments lower that metal by about 8 meV per Sr atom), hcp Y (ferromagnetic in r²SCAN, unlike the real metal; the moments lower that metal by about 40 meV per Y atom) and α-Ga.", "No lower state came from starting with parallel or opposed spins."]}, "run_times": {"relaxation_and_ground_state": ["The learned potential PET-MAD, first guess at the structure, which DFT may not use (10 atoms): 10 s on 4 vCPUs (Intel Xeon).", "r²SCAN single point, 8 runs (10 atoms): from 8 s (120 k-points, light settings) to 21 s (40 k-points, spin-polarised) on 4 vCPUs (AMD EPYC), summing to 1.8 min.", "r²SCAN single point, 4 runs (20 atoms, spin-polarised, light settings): from 10 s (90 k-points) to 19 s (60 k-points) on 16 vCPUs, summing to 60 s.", "r²SCAN relaxation (10 atoms, 144 k-points, 6 steps): 11 s on 16 vCPUs (AMD EPYC).", "r²SCAN single point with band energies (10 atoms, 196 k-points, bands at 182 k-points): 18 s on 16 vCPUs (AMD EPYC).", "Together these used 32 vCPU-minutes."]}}